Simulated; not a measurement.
{"formula": "CdInAsS", "space_group": "R3m", "property": "point defect", "of": {"defect": "As vacancy"}, "method": {"name": "HSE06 supercell at one k-point, with the atoms held where r²SCAN+rVV10 left them after a search in PBEsol, and corrected for its size", "program": "VASP 6.6.1, with our DFT code for the band gap and the permittivities, and pydefect 0.10.1 for the correction", "known_error": "Seven anion vacancies' levels were 0.5 eV from measured ones on average."}, "notes": ["Charges from +3 to −1 were calculated, in a supercell of 48 atoms whose images lie 11.2 Å apart. There, at one mean-value k-point, away from Γ, VASP relaxed 13 defect structures with PBEsol, and then, with r²SCAN+rVV10, the best at each charge that the defect held. A relaxation stops, often at its first step in the second functional, once it is predicted to gain under 4 meV more in the first or 8 meV in the second, and that gain is counted. One that runs out of steps may have up to 50 meV left. The size correction (after Kumagai and Oba) uses a static permittivity of 11.4 to 12.4 by axis.", "Only the nearest neighbours are listed, so longer bonds may be left out."], "caution": "Some of these results are doubtful; see the notes after them.", "values": {"host_band_gap_eV": 0.91, "stable_charges": [3, 1, 0, -1], "further_charges_may_be_stable": true, "transition_levels": [{"charges": "+3/+1", "above_valence_band_eV": 0.1, "below_conduction_band_eV": 0.82}, {"charges": "+1/0", "above_valence_band_eV": 0.83, "below_conduction_band_eV": 0.09}, {"charges": "0/-1", "above_valence_band_eV": 0.87, "below_conduction_band_eV": 0.05}]}, "structure": {"cell": {"a": 4.232, "c": 20.628}, "sites": [["Cd", "3a", 0, 0, 0], ["In", "3a", 0, 0, 0.4981], ["As", "3a", 0, 0, 0.8733], ["S", "3a", 0, 0, 0.3753]], "relaxed_in": "r²SCAN+rVV10", "starting_structure": "a calculated one, made by putting other elements into a structure from the Materials Project or the Crystallography Open Database and relaxing it with the learned potential PET-OMat"}, "ground_state": {"method": "r²SCAN+rVV10", "program": "our DFT code", "energy_above_hull_meV_per_atom": 20, "magnetic_order": "none"}, "notes_on_the_results": {"notes": ["VASP then ran HSE06 on five of the defect's structures and on the perfect cell, with the atoms held. Those are the states that were stable in r²SCAN or might become so, and the hybrid hasn't tested any other charge. The valence-band top is the perfect cell's highest level, moved by r²SCAN's step from its k-point to the true top, and the gap of 0.9 eV is HSE06's by our DFT code.", "As the Fermi level rises through the gap, the defect's charge goes from +3 to +1, then 0, then −1. (+3/+1) lies 0.10 eV above the valence-band top and 0.82 eV below the conduction-band bottom. It takes more than one electron at once (negative U), and there the charge +2 lies 0.37 eV higher. (+1/0) lies 0.83 eV above the valence-band top and 0.09 eV below the conduction-band bottom. (0/−1) lies 0.87 eV above the valence-band top and 0.05 eV below the conduction-band bottom.", "Counting from the valence-band top, the study from r²SCAN+rVV10's energies, in the same gap, has (+1/0) at 0.63 eV; (0/−1) at 0.74 eV.", "At a charge of +3, its 3 nearest In (at first 2.59 Å away) move about 0.55 Å outwards, and its nearest Cd (at first 2.61 Å away) moves about 0.7 Å outwards. At a charge of +1, its 3 nearest In (at first 2.59 Å away) move by up to 0.5 Å outwards and 0.5 Å inwards, and its nearest Cd (at first 2.61 Å away) moves about 0.65 Å outwards. At a charge of 0, with one unpaired electron and 50% of the atoms' spin on two In, its 3 nearest In (at first 2.59 Å away) move by 0.3 to 0.7 Å inwards, and its nearest Cd (at first 2.61 Å away) moves about 0.65 Å outwards. At a charge of −1, one In atom nearby moves 1.0 Å towards the site, and then has 1 S at 2.61 Å, 2 As at 2.80 Å and 2 In at 2.97 Å, while 2 other In atoms move 0.5 Å towards the site.", "That near the valence-band top, and at so high a charge, (+3/+1) may not lie in the gap at all, given the error of the correction for the cell's size.", "The study in r²SCAN has these doubts, which the hybrid hasn't tested. With the Fermi level at the valence-band top, S on As's site and a distant vacancy of S together cost 0.9 eV less, so there this vacancy may turn into such a pair.", "The charge 0 is stable by only 0.02 eV, which is within this method's error, so it may not be stable at all. The level (0/−1) lies so near the conduction-band bottom that the charge −1 may not be stable.", "The remaining notes are on the crystal's structure and ground state.", "At its size, the gap in r²SCAN+rVV10 is typically 20 to 40% too narrow, by our tests, and can be under half the real one."]}, "run_times": {"this_property": ["Our DFT code, r²SCAN single point, 2 runs (4 atoms): 3 s (108 k-points) and 4 s (392 k-points) on 4 vCPUs.", "Our DFT code, r²SCAN single point with band energies, 4 runs (4 atoms, 242 k-points): from 5 s (bands at 19 k-points) to 9 s (bands at 150 k-points) on 4 vCPUs (Intel Xeon), summing to 28 s.", "Our DFT code, HSE06 single point with band energies (4 atoms, 196 k-points, bands at 1 k-point): 35 s on 16 vCPUs (AMD EPYC).", "Our DFT code, r²SCAN single point with band energies (4 atoms, 196 k-points, bands at 4 k-points): 7 s on 4 vCPUs (AMD EPYC).", "Our DFT code, r²SCAN DFPT Γ-point phonons, permittivity and Born charges with their ground state (4 atoms, 392 k-points, further k-points of its own for the field's response): 40 s on 16 vCPUs (AMD EPYC).", "pydefect, finite-size charge corrections, 18 runs: 2 to 3 s each on 4 vCPUs (AMD EPYC), summing to 41 s.", "Its runs, timed or not, include those on the perfect crystal, and the semilocal search for the defect's structures."]}}